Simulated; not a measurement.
{"formula": "Bi3TeSe2", "space_group": "P-3m1", "property": "optical response and colour of a metal", "method": {"name": "r²SCAN+rVV10", "program": "dft", "known_error": "In our tests on 21 metals, its reflectance near 633 nm missed the measured one by 4 percentage points in the median, but by 19 to 28 in copper, TiN and AuAl₂, and in an earlier test by 38 in VN."}, "notes": ["The spectrum is that of independent particles, without local fields or spin–orbit coupling. The free electrons' damping isn't calculated, but taken as 0.1 eV. The transitions between bands are smeared by 0.1 eV, and their lifetimes, which would smooth peaks and dips, are left out.", "A reflectance is a flat surface's at normal incidence, and the colour is that of its mirror reflection in daylight. They and ε are means over polarisations. The film is free-standing and has that mean ε, and the sunlight is AM1.5G. The sphere is far smaller than the wavelength, and a value for a range is a mean over photon energy.", "Local fields would change ε most for light polarised perpendicular to its layers."], "caution": "Some of these results are doubtful; see the notes after them.", "structure": {"cell": {"a": 4.281, "c": 23.92}, "sites": [["Bi", "2c", 0, 0, 0.1387], ["Bi", "2d", "1/3", "2/3", 0.2936], ["Bi", "2d", "1/3", "2/3", 0.5359], ["Te", "2d", "1/3", "2/3", 0.0649], ["Se", "2c", 0, 0, 0.3563], ["Se", "2d", "1/3", "2/3", 0.7834]], "relaxed_in": "r²SCAN+rVV10", "starting_structure": "a calculated one from the Open Quantum Materials Database"}, "values": {"unscreened_plasma_energy_of_free_electrons_eV": null, "polarisation_of_plasmon_and_onset": "none, as they are those of the mean ε", "lowest_plasmon_eV": null, "interband_onset_eV": null, "reflectance_percent": {"450 nm": 63, "550 nm": 58, "633 nm": 52, "650 nm": 52}, "permittivity_at_633_nm": {"ε1": 25, "ε2": 22}, "interband_ε2": {"0.5 eV": 15, "0.75 eV": 16, "1 eV": 17, "1.25 eV": 15, "1.5 eV": 15, "2 eV": 23, "3 eV": 30, "5 eV": 3.3}, "colour_CIELAB": {"L*": 80, "a*": -2, "b*": -5, "C*": 6}, "sunlight_absorbed_by_an_opaque_piece_percent": 47, "daylight_through_a_10_nm_film_percent": 12, "width_of_hyperbolic_range_eV": 0.0, "absorption_of_a_small_sphere_in_water_um2_per_um3": {"400 to 700 nm": 6.4, "700 to 1350 nm": 2.4}, "mean_interband_ε2_from_800_to_2500_nm": 16}, "ground_state": {"method": "r²SCAN+rVV10", "program": "dft", "energy_above_hull_meV_per_atom": 2, "magnetic_order": "none"}, "notes_on_the_results": {"notes": ["In this method it is a semimetal, whose few free carriers depend on how the Fermi level is smeared. Their plasma energy comes out about 0.3 eV (0.4 across c and 0.2 along c), which is too rough to count as a value, and the plasmon gets none either.", "Up to 8 eV, the mean ε₂ of the transitions between bands has a local peak of 37 at 2.5 eV. It is already over 1 at 0.3 eV, the lowest energy that is looked at, so no onset is given.", "At 633 nm, depending on the polarisation, it reflects 54% across c and 49% along c, a contrast of 5 points.", "The absorption of a small sphere of it in water has no strong, clear peak between 0.5 and 5 eV, but rises to 129 μm² per μm³ by 5 eV. The sphere's plasmon needs ε₁ near −3.5 and a small ε₂.", "From 2.59 eV to 2.91 eV, ε₁ is negative for one polarisation and positive for another, and that is the widest of several such stretches. But to count as hyperbolic it has to be larger in size than ε₂ in both, and no such range is 0.05 eV wide. Within that stretch it comes nearest at 2.78 eV, where ε is −5.3 + 32i across c and 6.5 + 39i along c.", "The remaining notes are on the crystal's structure and ground state.", "The ground state's bands, in r²SCAN+rVV10, touch or overlap only slightly, and that functional can close a real gap."]}, "run_times": {"this_property": ["r²SCAN+rVV10 single point with independent-particle optics (12 atoms, 200 k-points, 102 empty bands, k·p interpolation between the k-points): 27 min on 16 vCPUs (AMD EPYC)."]}}